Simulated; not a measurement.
{"formula": "Zr2Pd3Si4", "space_group": "Cmce", "property": "orbital make-up of the electronic states", "method": {"name": "r²SCAN, with Löwdin's projections of the states", "program": "our DFT code", "known_error": "In our tests on 61 crystals, our DFT code and VASP agreed within 0.05 eV on a centre and 1 point on a share nine times in ten, but another choice of orbitals often changes a share by 10 to 60% of itself, and typically moves a centre by 0.1 eV, or by 0.3 for an early metal's d and 0.7 for a metal's p."}, "notes": ["Our DFT code projects the states on free atoms' orbitals, made orthogonal by Löwdin's method, and our own script averages over energy, so counts and shares are approximate.", "A shell's centre is the mean energy of the middle 80% of its filled states, over all its element's atoms, and its marks are the means around their 10% and 90% points. Its count includes its share of the bonds, so a formally empty shell has one too.", "Energies are from the Fermi level, and states are counted down to −12 eV, or −17 for Zr 4d and Si 3p. A shell may have gaps between its marks, so its centre is a mean and needn't be a level. Weight in a distant band can pull a mark far out, and the centre too.", "Densities of states are of both spins, and are converged to about 5%, except beside narrow peaks and in dips. Those at the Fermi level are averaged over about 0.1 eV, so beside a steep edge they take in its tail.", "The rest of the states lies in shells that aren't named, such as most elements' outer s, or in no orbital, as between the atoms. Most metals' empty p shells aren't projected on, so their neighbours' counts and shares take in part of that weight."], "values": {"filled_shells": {"Zr 4d": {"electrons_per_atom": 3.2, "centre_eV": -2.56, "lower_mark_eV": -6.9, "upper_mark_eV": -0.5}, "Pd 4d": {"electrons_per_atom": 9.2, "centre_eV": -4.65, "lower_mark_eV": -6.7, "upper_mark_eV": -2.4}, "Si 3p": {"electrons_per_atom": 2.8, "centre_eV": -4.2, "lower_mark_eV": -7.8, "upper_mark_eV": -1.2}}, "states_at_the_fermi_level_per_eV_per_atom": 0.37, "mean_states_per_eV_per_atom_in_ranges_from_the_fermi_level": {"−1.5 to 0 eV": 0.41, "−0.3 to 0 eV": 0.36, "0 to 0.3 eV": 0.38, "0 to 1.5 eV": 0.39}, "shares_at_the_fermi_level_percent": {"Zr 4d": 46, "Si 3p": 25, "Pd 4d": 20, "the rest": 9}, "states_at_the_fermi_level_per_eV_per_atom_of_its_element": {"Zr 4d": 0.76, "Pd 4d": 0.22, "Si 3p": 0.21}}, "structure": {"cell": {"a": 5.457, "b": 14.404, "c": 7.107}, "sites": [["Zr", "8f", 0, 0.0987, 0.4033], ["Pd", "4a", 0, 0, 0], ["Pd", "8e", 0.25, 0.2717, 0.25], ["Si", "8e", 0.25, 0.4384, 0.25], ["Si", "8f", 0, 0.1774, 0.0283]], "relaxed_in": "r²SCAN", "starting_structure": "a calculated one from the Alexandria database"}, "ground_state": {"method": "r²SCAN", "program": "our DFT code", "energy_above_hull_meV_per_atom": 56, "magnetic_order": "none"}, "notes_on_the_results": {"notes": ["Within 1.5 eV of the Fermi level the density of states, per eV and atom and averaged over about 0.1 eV, is highest (0.54) at +1.25 eV. Within 1.5 eV of the Fermi level it is lowest (0.25) at +0.65 eV."]}, "run_times": {"this_property": ["Our DFT code, r²SCAN single point with density of states (18 atoms, 245 k-points, 1,690-point k-mesh for the density of states): 69 s on 16 vCPUs (AMD EPYC)."]}}